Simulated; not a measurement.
{"formula": "BeS", "space_group": "F-43m", "property": "dielectric response", "method": {"name": "r²SCAN perturbation theory, at 0 K", "program": "dft", "known_error": "In our tests against measurements, in r²SCAN, electronic permittivities of main-group and closed-shell compounds were typically 4% too high (65 crystals), and static ones under 20 were 4% off (85, mostly measured at room temperature)."}, "notes": ["The indices and the reflectance, at normal incidence, hold well below the gap and above the vibrations, and the polarisability is by Clausius and Mossotti's relation.", "The listed frequencies are harmonic, at Γ and transverse, with each degenerate set given once. Stability away from Γ wasn't calculated.", "The static permittivity is for a cell that keeps its shape, so it leaves out any part from a piezoelectric strain.", "The remaining notes are on the crystal's structure and ground state.", "The gap in r²SCAN is typically 20 to 30% too narrow, by our tests."], "values": {"static_permittivity": 7.06, "electronic_permittivity": 4.94, "ionic_permittivity": 2.12, "refractive_index": 2.22, "principal_refractive_indices": [2.222, 2.222, 2.222], "birefringence": 0.0, "reflectance_below_the_gap": 0.144, "electronic_polarisability_Å3_per_formula_unit": 3.91, "static_permittivity_tensor": [[7.06, 0, 0], [0, 7.06, 0], [0, 0, 7.06]], "electronic_permittivity_tensor": [[4.94, 0, 0], [0, 4.94, 0], [0, 0, 4.94]], "born_charges_e": [{"site": "Be", "mean": 1.67}, {"site": "S", "mean": -1.67}], "infrared_active_frequencies_cm-1": [564], "permittivity_that_each_adds": [2.12], "other_optical_frequencies_cm-1": [], "highest_polar_longitudinal_frequency_cm-1": 674}, "structure": {"cell": {"a": 4.869}, "sites": [["Be", "4a", 0, 0, 0], ["S", "4c", 0.25, 0.25, 0.25]], "relaxed_in": "r²SCAN", "starting_structure": "a measured one from the Crystallography Open Database"}, "ground_state": {"method": "r²SCAN", "program": "dft", "energy_above_hull_meV_per_atom": 0, "magnetic_order": "none"}, "notes_on_the_results": {"notes": ["The ions' part of the static permittivity comes from the vibration at 564 cm⁻¹, whose kinetic energy is 78% Be and 22% S."]}, "run_times": {"this_property": ["r²SCAN DFPT Γ-point phonons, permittivity and Born charges with their ground state (2 atoms, 7×7×7 k-mesh, 8×8×8 k-mesh for the field's response in a reduced basis): 19 s on 4 vCPUs (AMD EPYC)."]}}